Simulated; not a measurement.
{"formula": "Mg2GeSe4", "space_group": "I-42m", "property": "refractive index and optical absorption", "method": {"name": "r²SCAN+rVV10 by independent particles, moved to HSE06's gap, without excitons, local fields, phonons or spin–orbit coupling", "program": "dft", "known_error": "In our tests on 54 crystals with direct gaps over 1.2 eV, it missed the refractive index measured below the gap by 3% on average, while Abbe numbers were about a quarter too high, and absorption near the edge was often only half the measured."}, "notes": ["The onsets share the error of HSE06's gap. In our tests on 150 semiconductors to which it gave 1 to 4 eV, HSE06 missed the measured gap by 0.3 eV on average, and was up to about 1 eV too narrow in ionic ones.", "Coordinates of k are in the reciprocal axes of the conventional cell.", "The remaining notes are on the crystal's structure and ground state.", "The gap in r²SCAN+rVV10 is typically 20 to 30% too narrow, by our tests."], "caution": "The crystal's structure or ground state is in some doubt; see the notes after the results.", "values": {"refractive_index_at_long_wavelengths": 2.28, "electronic_permittivity": 5.19, "refractive_index_at_589_nm": 2.41, "refractive_index_at_589_nm_by_polarisation": {"across c": 2.43, "along c": 2.37}, "birefringence_at_long_wavelengths": 0.063, "birefringence_at_589_nm": 0.062, "abbe_number": 12, "onset_of_direct_absorption_at_1_per_μm_eV": 3.27, "onset_above_band_gap_eV": 0.25, "onset_of_direct_absorption_at_10_per_μm_eV": 3.45, "direct_absorption_at_589_nm_per_μm": 0, "efficiency_of_an_ideal_solar_cell_0.5_μm_thick_by_direct_absorption_percent": 2.2}, "structure": {"cell": {"a": 6.124, "c": 10.111}, "sites": [["Mg", "4d", 0, 0.5, 0.25], ["Ge", "2a", 0, 0, 0], ["Se", "8i", 0.2382, 0.2382, 0.113]], "relaxed_in": "r²SCAN+rVV10", "starting_structure": "a calculated one from the Alexandria database"}, "ground_state": {"method": "r²SCAN+rVV10", "program": "dft", "energy_above_hull_meV_per_atom": 58, "magnetic_order": "none"}, "notes_on_the_results": {"notes": ["Every transition is moved up by 0.55 eV, which makes the least direct gap 3.22 eV, as in HSE06. The band gap in HSE06 is 3.03 eV, and without phonons nothing is absorbed between the two.", "The transition across r²SCAN+rVV10's least direct gap, at the zone-boundary point k = (0.5, 0.5, 0), is weak: its Kane energy 2|p|²/m is 0.13 eV, as a mean over polarisations (0.20 across c and 0.00 along c). The first transition at that point whose mean Kane energy is 1 eV or more lies 0.39 eV higher.", "Some polarisation reaches 1 per μm at 3.23 eV, and at 3.37 eV all of them do, a spread of 0.13 eV. By axis, it is first reached at 3.37 eV across c and 3.23 eV along c.", "Up to 10 eV, the mean ε₂, smoothed by 0.1 eV, has peaks of 4.0 at 3.7 eV, 10 at 6.3 eV and 8.9 at 7.1 eV.", "Sunlight (AM1.5G) offers 1.7 mA/cm² above the band gap of 3.03 eV, of which a film 500 nm thick on a mirror, with no reflection at its front, absorbs 0.9 by direct transitions. With only the radiative loss of a perfect absorber with that gap, a film's efficiency would be 2.2%.", "The remaining notes are on the crystal's structure and ground state.", "The crystal lies 58 meV per atom above another structure of this formula, one from the Materials Project in space group Pnma."]}, "run_times": {"this_property": ["HSE06 single point with band energies (7 atoms, 75 k-points, bands at 5 k-points): 24 s on 16 vCPUs (AMD EPYC).", "r²SCAN+rVV10 single point with independent-particle optics (7 atoms, 5×5×5 k-mesh, 84 bands, k·p interpolation between the k-points): 34 s on 4 vCPUs (AMD EPYC).", "r²SCAN+rVV10 single point with independent-particle optics (7 atoms, 5×5×5 k-mesh, 1 k-point for the optics, 16 empty bands): 23 s on 4 vCPUs (AMD EPYC).", "Together these used 10 vCPU-minutes."]}}